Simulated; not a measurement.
{"formula": "IrS2", "space_group": "Pnma", "property": "Seebeck coefficient against doping and temperature", "of": {"carriers": "holes"}, "method": {"name": "Boltzmann equation at a constant relaxation time, on r²SCAN's bands with spin–orbit coupling", "program": "The DFT code and BoltzTraP2 26.3.1", "known_error": "In our tests on 18 doped crystals with gaps under 1 eV in r²SCAN, it missed 76 measured coefficients by 24 μV/K in the median, and nine in ten by under 100. Our checks add no k-points between the lines that a note describes, so a value can occasionally be off by several times what they show, above all where many bands cross near an edge, as in a supercell."}, "notes": ["Each mass is that of one parabolic band with as many holes and the same conductivity or Seebeck coefficient. Those are of the holes alone, and count the undoped crystal's own among them.", "The values without an axis are for grains of all orientations side by side.", "While one sign of carrier conducts, the coefficient depends on how the relaxation time changes with energy, and not on its length. The second set of values has scattering in proportion to the density of states, which in doped crystals missed measurements by more, nearly always falling short, and sometimes had the wrong sign.", "The highest power factor is sought among the dopings of 10¹⁷ to 10²¹ per cm³ that give the coefficient the carriers' own sign, and leave the Fermi level within 0.5 eV of the gap.", "Doping only moves the Fermi level in the static crystal's bands, which is crude at 10²¹ per cm³. Phonon drag and polarons are left out, and whether the crystal can be so doped or so heated isn't calculated."], "caution": "Some of these results are doubtful; see the notes after them.", "values": {"net_doping_per_cm3": [1e+18, 1e+19, 1e+20, 1e+21], "seebeck_coefficient_microvolt_per_K": {"300 K": [636, 438, 244, 80], "600 K": [394, 506, 318, 129], "900 K": [117, 234, 342, 162]}, "seebeck_coefficient_with_scattering_by_density_of_states_microvolt_per_K": {"300 K": [587, 389, 199, 46], "600 K": [269, 465, 281, 108], "900 K": [95, 206, 321, 155]}, "seebeck_coefficient_by_axis_microvolt_per_K": {"a": {"300 K": [628, 430, null, null], "600 K": [null, null, null, null], "900 K": [null, null, null, null]}, "b": {"300 K": [644, 446, 252, 91], "600 K": [502, 524, 332, 146], "900 K": [251, 338, 363, 178]}, "c": {"300 K": [623, 425, 234, 84], "600 K": [78, 487, 313, 125], "900 K": [-189, -49, 318, 168]}}, "conductivity_over_relaxation_time_1e18_per_ohm_m_s": {"300 K": [0.02, 0.2, 2.0, 16], "600 K": [0.031, 0.16, 1.6, 14], "900 K": [0.31, 0.35, 1.4, 12]}, "conductivity_over_relaxation_time_by_axis_1e18_per_ohm_m_s": {"a": {"300 K": [0.02, 0.2, null, null], "600 K": [null, null, null, null], "900 K": [null, null, null, null]}, "b": {"300 K": [0.033, 0.33, 3.2, 28], "600 K": [0.05, 0.29, 2.8, 26], "900 K": [0.5, 0.6, 2.6, 24]}, "c": {"300 K": [0.0083, 0.083, 0.78, 6.1], "600 K": [0.016, 0.063, 0.61, 5.1], "900 K": [0.21, 0.2, 0.53, 4.5]}}, "undoped_seebeck_coefficient_microvolt_per_K": {"300 K": 147, "600 K": 123, "900 K": 101}, "undoped_seebeck_coefficient_with_scattering_by_density_of_states_microvolt_per_K": {"300 K": -304, "600 K": -15, "900 K": 81}, "undoped_seebeck_coefficient_by_axis_microvolt_per_K": {"a": {"300 K": null, "600 K": null, "900 K": null}, "b": {"300 K": 398, "600 K": 295, "900 K": 238}, "c": {"300 K": -293, "600 K": -257, "900 K": -203}}, "undoped_conductivity_over_relaxation_time_1e18_per_ohm_m_s": {"300 K": 2.3e-05, "600 K": 0.025, "900 K": 0.31}, "undoped_conductivity_over_relaxation_time_by_axis_1e18_per_ohm_m_s": {"a": {"300 K": 2.4e-05, "600 K": null, "900 K": null}, "b": {"300 K": 3.1e-05, "600 K": 0.037, "900 K": 0.49}, "c": {"300 K": 1.3e-05, "600 K": 0.017, "900 K": 0.22}}, "undoped_carriers_of_each_sign_per_cm3": {"300 K": 610000000000000.0, "600 K": 8.9e+17, "900 K": 1.4e+19}, "fermi_level_below_the_valence_band_top_eV": {"300 K": [-0.13, -0.07, 0.0, 0.1], "600 K": [-0.29, -0.2, -0.07, 0.08], "900 K": [-0.32, -0.29, -0.16, 0.05]}, "conductivity_mass_in_electron_masses": {"300 K": [1.4, 1.4, 1.4, 1.8], "600 K": [1.7, 1.7, 1.8, 2.1], "900 K": [2.1, 2.1, 2.1, 2.4]}, "seebeck_mass_in_electron_masses": {"300 K": [3.0, 3.0, 3.0, 2.8], "600 K": [2.7, 2.7, 2.7, 2.5], "900 K": [2.5, 2.5, 2.5, 2.3]}, "highest_power_factor_over_relaxation_time_1e10_W_per_m_K2_s": {"300 K": 14, "600 K": 25, "900 K": 32}, "doping_at_that_power_factor_per_cm3": {"300 K": 3e+20, "600 K": 5e+20, "900 K": 8e+20}, "seebeck_coefficient_at_that_power_factor_microvolt_per_K": {"300 K": 158, "600 K": 177, "900 K": 181}, "gap_of_these_bands_eV": 0.62}, "structure": {"cell": {"a": 19.949, "b": 3.58, "c": 5.655}, "sites": [["Ir", "4c", 0.0773, 0.25, 0.0733], ["Ir", "4c", 0.3038, 0.25, 0.0588], ["S", "4c", 0.1237, 0.25, 0.4531], ["S", "4c", 0.2633, 0.25, 0.6792], ["S", "4c", 0.3591, 0.25, 0.4366], ["S", "4c", 0.4914, 0.25, 0.723]], "relaxed_in": "r²SCAN", "starting_structure": "a measured one from the Crystallography Open Database"}, "ground_state": {"method": "r²SCAN", "program": "dft", "energy_above_hull_meV_per_atom": 0, "magnetic_order": "none"}, "notes_on_the_results": {"notes": ["The undoped crystal's own electrons and holes change the coefficient by 10 μV/K or more up to 10¹⁸ per cm³ at 600 K and up to 10²⁰ at 900 K, and the second set's often at heavier doping and lower temperature too. Those values hang on the gap, and on giving electrons and holes the same relaxation time. r²SCAN usually makes a gap too narrow. HSE06 gives these bands a gap of 1.11 eV.", "The bands have a gap of 0.62 eV, against a gap of 0.63 eV without spin–orbit coupling.", "The sums count the calculated bands' states within 1.2 eV of the band edges, with BoltzTraP2's limit on the Fermi function's argument (fd._FD_XMAX) set to 60. For the second set, our script finds the mean squared velocity at each energy in bins of 0.005 meV, on up to eight randomly shifted k-meshes.", "BoltzTraP2 interpolated the bands from 1,152 k-points that symmetry leaves distinct, and misses further points near the edges by about 1 meV. The crystal's lattice planes lie up to 19.9 Å apart, so each k-point near a band edge was put on a line of 16 across the zone, at right angles to those planes. As a check, the sums were repeated with lines of half as many, and with a Fourier series that is smoother from one line to the next, each time with other random shifts. That changes the given tables of Seebeck coefficients and conductivities by 5% or less, with a coefficient's size taken as at least 86 μV/K and at most 500. Any that it changes by over 5%, or doesn't give, is null, as is an axis's coefficient wherever its conductivity is. So is any mass or power factor that rests on one, or itself changes by over 10%, or whose best doping isn't settled.", "The undoped values hang on the gap, and the coefficient above all on the assumption that electrons and holes have the same relaxation time. At 300 and 600 K the two sets disagree even in its sign, so the bands alone don't settle it. At 300 K they hold only for a perfect crystal, since a real one's defects can outnumber so few carriers.", "The remaining notes are on the crystal's structure and ground state.", "Only estimates put some other structures of this formula higher, so one may still be lower. They rest partly on stored DFT results in the DFT code's r²SCAN, and partly on a structure that a learned potential relaxed, and DFT didn't.", "At its size, the gap in r²SCAN is typically 20 to 40% too narrow, by our tests, and can be under half the real one."]}, "run_times": {"this_property": ["r²SCAN+SOC single point with band energies, 3 runs (24 atoms, 48 k-points): from 35 s (bands at 35 k-points) to 1.8 min (bands at 136 k-points) on 16 vCPUs (AMD EPYC), summing to 3.0 min.", "r²SCAN+SOC single point with band energies, 6 runs (24 atoms, 48 k-points): from 1.7 min to 9.4 min (both of those: bands at 164 k-points) on 16 vCPUs (Intel Xeon), summing to 26 min.", "BoltzTraP2, band interpolation and Boltzmann transport, 3 runs (24 atoms, 17 bands): from 14 s (640 irreducible k-points) to 46 s (1,152 irreducible k-points) on 4 vCPUs (AMD EPYC), summing to 99 s.", "Together these used 7.8 vCPU-hours."]}}